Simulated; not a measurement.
{"formula": "Sr2Al2Ge2P", "space_group": "C2/m", "property": "relaxed structure and formation energy", "method": {"name": "r²SCAN", "program": "dft", "known_error": "On alloys and other crystals with few anions or none in our tests, it missed measured formation enthalpies by 0.05 eV per atom and volumes by 1.5% on average. Its competing phases and elements may have used any of our builds. Put on one zero, their energies agreed within 0.13 meV per atom in nine of ten, but about one magnetic run in fifty ended in another state."}, "notes": ["A learned potential took the relaxation's first steps, and DFT finished it. No distortion of lower symmetry was looked for, except any that an order of spins or orbitals brings, so the crystal may be unstable against one.", "The hull is built from a list of measured and predicted phases of these elements, in the same method. Most of those were relaxed by a learned potential and then loosely by DFT, which in a few left the potential's cell as it was.", "The states at the Fermi level are averaged over about 0.1 eV.", "Our list of phases has no other structure of this formula, so none was compared."], "values": {"formation_energy_eV_per_atom": -0.647, "energy_above_hull_meV_per_atom": 104, "cohesive_energy_eV_per_atom": 3.78, "band_gap_eV": 0.0, "states_at_fermi_level_per_eV_per_atom": 0.36, "unenhanced_sommerfeld_coefficient_mJ_per_K2_per_mol_of_atoms": 0.85, "density_g_per_cm3": 3.96, "volume_Å3_per_atom": 24.28, "magnetic_order": "none", "dimensions_of_bonding": 3, "is_polar": false, "nearest_neighbours_Å": {"Al–P": 2.36, "Al–Ge": 2.57, "Sr–P": 2.99}, "neighbours": {"Sr": "2 P at 2.99 Å and 5 Ge (2 at 3.25, 1 at 3.50 and 2 at 3.59 Å)", "Al": "1 P at 2.36 Å, 3 Ge (2 at 2.57 and 1 at 2.64 Å) and 2 Al at 2.93 Å", "Ge": "3 Al (2 at 2.57 and 1 at 2.64 Å) and 5 Sr (2 at 3.25, 1 at 3.50 and 2 at 3.59 Å)", "P": "2 Al at 2.36 Å (180° apart) and 4 Sr at 2.99 Å [PAl₂Sr₄ octahedron, angles 86 to 94°]"}, "shortest_distances_of_other_pairs_Å": {"Ge–Ge": 3.62, "Sr–Al": 3.66, "Sr–Sr": 4.0}, "lowest_mixture_of_other_formulas": [{"formula": "SrAl2Ge2", "space_group": "P-3m1", "share_of_atoms": 0.595, "formation_energy_eV_per_atom": -0.489, "structure_is_from": "the Materials Project"}, {"formula": "Sr3AlP3", "space_group": "Cmce", "share_of_atoms": 0.333, "formation_energy_eV_per_atom": -1.258, "structure_is_by_analogy": true}, {"formula": "SrGe2", "space_group": "P-3m1", "share_of_atoms": 0.071, "formation_energy_eV_per_atom": -0.572, "structure_is_from": "the Materials Project"}], "energy_above_that_mixture_meV_per_atom": 104}, "structure": {"cell": {"a": 13.093, "b": 4.224, "c": 7.783, "beta": 127.83}, "sites": [["Sr", "4i", 0.4362, 0, 0.1919], ["Al", "4i", 0.2077, 0, 0.3387], ["Ge", "4i", 0.1725, 0, 0.6377], ["P", "2a", 0, 0, 0]], "relaxed_in": "r²SCAN", "before_relaxation": {"source": "a calculated one from the Alexandria database", "space_group": "C2/m", "cell": {"a": 12.115, "b": 4.434, "c": 7.909, "beta": 127.49}, "sites": [["Sr", "4i", 0.4341, 0, 0.1832], ["Al", "4i", 0.2157, 0, 0.3498], ["Ge", "4i", 0.1572, 0, 0.6229], ["P", "2a", 0, 0, 0]]}}, "notes_on_the_results": {"notes": ["The formation energy is relative to fcc Sr (ferromagnetic in r²SCAN, unlike the real metal; the moments lower that metal by about 8 meV per Sr atom), fcc Al, diamond Ge and black P (measured enthalpies usually start from red P or else from white P, which lies higher).", "No lower state came from starting with parallel or opposed spins."]}, "run_times": {"relaxation_and_ground_state": ["The learned potential PET-MAD, first guess at the structure, which DFT may not use (7 atoms): 12 s on 4 vCPUs (AMD EPYC).", "r²SCAN single point, 7 runs (7 atoms): from 14 s (240 k-points, light settings) to 32 s (225 k-points, spin-polarised, light settings) on 4 vCPUs (Intel Xeon), summing to 2.4 min.", "r²SCAN single point, 5 runs: from 11 s (7 atoms, 540 k-points) to 27 s (14 atoms, 120 k-points, spin-polarised, light settings) on 16 vCPUs (Intel Xeon), summing to 82 s.", "r²SCAN relaxation (7 atoms, 240 k-points, 7 steps): 12 s on 16 vCPUs (Intel Xeon).", "r²SCAN single point with band energies (7 atoms, 288 k-points, bands at 418 k-points): 11 s on 16 vCPUs (Intel Xeon).", "Together these used 38 vCPU-minutes."]}}